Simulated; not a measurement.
{"formula": "Bi4GeSe7", "space_group": "P-3m1", "property": "infrared spectrum", "method": {"name": "r²SCAN+rVV10, from the harmonic vibrations at Γ and the Born charges, with the response to a field in r²SCAN", "program": "dft", "known_error": "In our tests of r²SCAN on 200 measured infrared and Raman lines of 41 crystals, half of the frequencies were within 1.6% and nine in ten within 7%, soft ones worst, but no intensity was compared with a measurement."}, "notes": ["By symmetry, the optical modes are 5A1g + 5Eg, seen in Raman spectra alone; and 6A2u + 6Eu, seen in infrared spectra alone.", "The lines are at their harmonic, transverse frequencies, and a negative one is imaginary. Stability away from Γ wasn't calculated. Intensities are areas, averaged over directions and for a mole of the formula as it's written. A relative one has the largest as 100, and is null where symmetry forbids the line. Brackets give the direction of the field that is absorbed. Only the main shares of the kinetic energy are given. A line with no motion named may still stretch bonds.", "The remaining notes are on the crystal's structure and ground state.", "The ground state's two gaps alone don't show whether spin–orbit coupling has inverted the bands.", "Without spin–orbit coupling, the gap in r²SCAN+rVV10 of a compound of Pb, Bi or Po can be far wider than the real one, as it is in PbTe and Bi₂Te₃.", "With spin–orbit coupling a gap in r²SCAN+rVV10 is usually too narrow, unless the bands are inverted, so it needn't be nearer the real one than the gap without."], "caution": "Some of these results are doubtful; see the notes after them.", "values": {"infrared_active_lines": 12, "strongest_line_cm-1": null}, "structure": {"cell": {"a": 4.114, "c": 22.829}, "sites": [["Bi", "2d", "1/3", "2/3", 0.1541], ["Bi", "2d", "1/3", "2/3", 0.4148], ["Ge", "1a", 0, 0, 0], ["Se", "1b", 0, 0, 0.5], ["Se", "2c", 0, 0, 0.2228], ["Se", "2d", "1/3", "2/3", 0.654], ["Se", "2d", "1/3", "2/3", 0.9321]], "relaxed_in": "r²SCAN+rVV10", "starting_structure": "a calculated one from the Alexandria database"}, "ground_state": {"method": "r²SCAN+rVV10", "program": "dft", "energy_above_hull_meV_per_atom": 16, "magnetic_order": "none"}, "notes_on_the_results": {"notes": ["The response to a field didn't converge with the k-points. The DFT code puts the error of ε∞ at 2.4. So the spectrum's numbers are only as calculated, and none but the number of lines counts as a value.", "The mode at 19i cm⁻¹ would give the strongest line if its frequency were real.", "The Born charges, as means over directions and each element's atoms, are 5.34 for Bi, 5.09 for Ge and −3.78 for Se.", "The lowest frequency is too near zero to tell whether the crystal would distort, since for such a vibration a real one under 20 cm⁻¹ can't be told from an imaginary one.", "Spin–orbit coupling more than halves the gap in r²SCAN+rVV10, so these values, which leave it out, may be far off."]}, "run_times": {"this_property": ["r²SCAN+rVV10 finite-difference Γ-point phonons with their ground state, 2 runs (12 atoms): 9.7 min (144 k-points) and 12 min (450 k-points) on 16 vCPUs (AMD EPYC).", "r²SCAN DFPT permittivity and Born charges with their ground state (12 atoms, 144 k-points, 432-point k-mesh for the field's response in a reduced basis): 5.2 min on 16 vCPUs (AMD EPYC).", "r²SCAN DFPT permittivity and Born charges with their ground state (12 atoms, 450 k-points, 768-point k-mesh for the field's response in a reduced basis): 17 min on 32 vCPUs (Intel Xeon).", "Together these used 16 vCPU-hours."]}}